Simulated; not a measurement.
{"formula": "LaAu3In4", "space_group": "P4/mmm", "property": "relaxed structure and formation energy", "method": {"name": "r²SCAN", "program": "our DFT code", "known_error": "On alloys and other crystals with few anions or none in our tests, it missed measured formation enthalpies by 0.05 eV per atom and volumes by 1.5% on average. Its competing phases and elements may have used one too. Put on one zero, their energies agreed within 0.13 meV per atom in nine of ten, but about one magnetic run in fifty ended in another state."}, "notes": ["A learned potential took the relaxation's first steps, and DFT finished it. No distortion of lower symmetry was looked for, except any that an order of spins or orbitals brings, so the crystal may be unstable against one.", "The values with spin–orbit coupling rest on a further run, with no atom moved. All the others leave it out. In our tests on six compounds, our DFT code and VASP differed by 0.01 eV per atom on average in the coupling's effect on the formation energy.", "The hull is built from a list of measured and predicted phases of these elements, in the same method. Most of those were relaxed by a learned potential and then loosely by DFT, which in a few left the potential's cell as it was.", "In our tests the cohesive energies of 22 transition metals missed by 0.4 eV per atom on average, and a compound carries its elements' errors in proportion.", "The states at the Fermi level are averaged over about 0.1 eV.", "A label such as Au1 counts that element's sites, in the structure's order.", "The formation energy is relative to double hcp La, fcc Au and tetragonal In.", "Our list of phases has no other structure of this formula, so none was compared."], "values": {"formation_energy_eV_per_atom": -0.553, "energy_above_hull_meV_per_atom": 2, "cohesive_energy_eV_per_atom": 3.53, "band_gap_eV": 0.0, "states_at_fermi_level_per_eV_per_atom": 0.42, "unenhanced_sommerfeld_coefficient_mJ_per_K2_per_mol_of_atoms": 1.0, "density_g_per_cm3": 10.35, "volume_Å3_per_atom": 23.84, "magnetic_order": "none", "formation_energy_with_spin_orbit_eV_per_atom": -0.576, "band_gap_with_spin_orbit_eV": 0.0, "states_at_fermi_level_with_spin_orbit_per_eV_per_atom": 0.41, "dimensions_of_bonding": 3, "is_polar": false, "nearest_neighbours_Å": {"Au–Au": 2.67, "Au–In": 2.79, "La–Au": 3.47}, "neighbours": {"La": "8 Au at 3.47 Å and 8 In at 3.73 Å", "Au1": "8 In at 2.82 Å [cube]", "Au2": "1 Au at 2.67 Å, 4 In at 2.79 Å and 4 La at 3.47 Å", "In": "4 Au (2 at 2.79 and 2 at 2.82 Å), 5 In (4 at 3.20 and 1 at 3.37 Å) and 2 La at 3.73 Å"}, "lowest_mixture_of_other_formulas": [{"formula": "LaAu2In2", "space_group": "I4/mmm", "share_of_atoms": 0.625, "formation_energy_eV_per_atom": -0.7, "structure_is_from": "Alexandria"}, {"formula": "AuIn2", "space_group": "Fm-3m", "share_of_atoms": 0.375, "formation_energy_eV_per_atom": -0.312, "structure_is_from": "the Materials Project"}], "energy_above_that_mixture_meV_per_atom": 2}, "structure": {"cell": {"a": 4.527, "c": 9.305}, "sites": [["La", "1a", 0, 0, 0], ["Au", "1b", 0, 0, 0.5], ["Au", "2h", 0.5, 0.5, 0.1437], ["In", "4i", 0, 0.5, 0.3191]], "relaxed_in": "r²SCAN", "before_relaxation": {"source": "a calculated one from the Alexandria database", "space_group": "P4/mmm", "cell": {"a": 4.552, "c": 9.46}, "sites": [["La", "1a", 0, 0, 0], ["Au", "1b", 0, 0, 0.5], ["Au", "2h", 0.5, 0.5, 0.1421], ["In", "4i", 0, 0.5, 0.3192]]}}, "notes_on_the_results": {"notes": ["The relaxed crystal is itself among the listed phases, one from Alexandria.", "No lower state came from starting with parallel or opposed spins."]}, "run_times": {"relaxation_and_ground_state": ["The learned potential PET-MAD, first guess at the structure, which DFT may not use (8 atoms): 11 s on 4 vCPUs (Intel Xeon).", "Our DFT code, r²SCAN single point, 13 runs: from 4 s (8 atoms, 192 k-points, light settings) to 82 s (16 atoms, 128 k-points, spin-polarised, light settings) on 4 vCPUs, summing to 5.0 min.", "Our DFT code, r²SCAN relaxation (8 atoms, 192 k-points, 5 steps): 10 s on 4 vCPUs (AMD EPYC 9R45).", "Our DFT code, r²SCAN relaxation (8 atoms, 486 k-points, 4 steps): 7 s on 16 vCPUs (AMD EPYC).", "Our DFT code, r²SCAN single point with band energies (8 atoms, 216 k-points, bands at 121 k-points): 26 s on 4 vCPUs (Intel Xeon).", "Our DFT code, r²SCAN single point with density of states (8 atoms, 128 k-points, 1,024-point k-mesh for the density of states): 21 s on 4 vCPUs (Intel Xeon).", "Our DFT code, r²SCAN+SOC single point with density of states (8 atoms, 128 k-points, 1,024-point k-mesh for the density of states): 53 s on 4 vCPUs (Intel Xeon Platinum 8488C).", "Together these used 30 vCPU-minutes."]}}